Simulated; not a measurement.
{"formula": "CoSn3", "space_group": "Cmce", "property": "Mössbauer parameters", "of": {"nucleus": "119Sn"}, "method": {"name": "r²SCAN", "program": "dft", "known_error": "In our tests its isomer shifts missed 27 measured ones by 0.12 mm/s on average, and its splittings were typically a quarter off, and too large for tin(II)."}, "notes": ["The parameters are for atoms at rest. The splitting has the sign of eQVzz, for the excited nucleus's tabulated quadrupole moment Q of −132 mb (Stone, IAEA, INDC(NDS)-0833, 2021). A site's number counts its element's sites in the structure's order.", "The hyperfine field rests on the calculated magnetic order, leaves out its orbital and dipolar parts, and isn't given as a value. At Sb in Pd₂MnSb it was 15% too large (Phys. Rev. C 13, OSTI 7362589).", "The isomer shift is against CaSnO₃ or SnO₂, from the density at the nucleus by a straight line that is fitted to measured shifts. How well it ranks similar crystals hasn't been tested.", "Spin–orbit coupling is left out, which can move the gradients at and beside Sn. In our tests it moved some heavy elements' by next to nothing, and Bi's in Bi₂Se₃ by over half.", "The gradients are those of the magnetic state, whose order, uneven filling of the orbitals or slight distortion can give a site a gradient or an asymmetry that the structure's symmetry forbids.", "The remaining notes are on the crystal's structure and ground state.", "r²SCAN puts the magnetic metals Cr, Fe and Co too low in energy beside many of their compounds, so one that has been made can seem unstable, most of all where that element is among its competing phases. r²SCAN puts grey tin, the reference for Sn, about 0.1 eV per atom too far below white tin, the metal (against the real difference in Mehl et al., arXiv:2010.07168). So a metal's formation energy can be about 0.1 eV too high for each Sn atom, as our fit to measured intermetallics also finds, with a wide scatter. That changes its energy above the hull only where elemental Sn is a competing phase.", "r²SCAN can give a metal moments that are too large, or that the real one lacks, and can choose the wrong order."], "structure": {"cell": {"a": 17.208, "b": 6.259, "c": 6.277}, "sites": [["Co", "8d", 0.0789, 0, 0], ["Sn", "8f", 0, 0.162, 0.3386], ["Sn", "16g", 0.1652, 0.203, 0.7041]], "relaxed_in": "r²SCAN", "starting_structure": "a calculated one from the Materials Project"}, "values": {"sites": {"Sn1": {"isomer_shift_mm_per_s": 2.04, "quadrupole_splitting_mm_per_s": -0.99, "Vzz_1e21_V_per_m2": 11.2, "asymmetry": 0.66, "Vzz_axis": "along a", "contact_hyperfine_field_T": null}, "Sn2": {"isomer_shift_mm_per_s": 2.25, "quadrupole_splitting_mm_per_s": -1.12, "Vzz_1e21_V_per_m2": 13.0, "asymmetry": 0.5, "Vzz_axis": "at 84° to its shortest bond (to Co)", "contact_hyperfine_field_T": null}}, "mean_isomer_shift_mm_per_s": 2.18}, "ground_state": {"method": "r²SCAN", "program": "dft", "energy_above_hull_meV_per_atom": 91, "magnetic_order": "antiferromagnetic"}, "notes_on_the_results": {"notes": ["At Sn1 the calculation gives a contact hyperfine field of zero.", "At Sn2 the calculation gives a contact hyperfine field of size 1.9 T.", "By Löwdin's projections, Sn1's valence shell holds 1.47 s and 2.65 p electrons, of which the p orbital along the axis of Vzz holds 0.80 electrons, and the two across it 0.93 each on average; Sn2's valence shell holds 1.51 s and 2.55 p electrons, of which the p orbital along the axis of Vzz holds 0.77 electrons, and the two across it 0.89 each on average. These counts move charge from anions to cations, so they compare only between sites with like neighbours, and to about 0.03 electron. So small an imbalance says little about the gradient. In a few test crystals an s electron was worth about +3.6 mm/s of shift, and a p electron −0.4.", "The remaining notes are on the crystal's structure and ground state.", "An estimate puts this formula's other structure higher. It rests on a stored DFT result in the DFT code's r²SCAN."]}, "run_times": {"this_property": ["r²SCAN single point with electric field gradients, 2 runs (32 atoms, spin-polarised): 37 s (80 k-points) and 1.9 min (168 k-points) on 16 vCPUs.", "r²SCAN single point (32 atoms, 144 k-points, spin-polarised): 87 s on 16 vCPUs (AMD EPYC).", "Together these used 64 vCPU-minutes."]}}